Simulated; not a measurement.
{"formula": "RbNaHfF6", "space_group": "P-31c", "property": "orbital make-up of the electronic states", "method": {"name": "r²SCAN, with Löwdin's projections of the states", "program": "our DFT code", "known_error": "In our tests on 61 crystals, our DFT code and VASP agreed within 0.05 eV on a centre and 1 point on a share nine times in ten, but another choice of orbitals often changes a share by 10 to 60% of itself, and typically moves a centre by 0.1 eV, or by 0.3 for an early metal's d and 0.7 for a metal's p."}, "notes": ["Our DFT code projects the states on free atoms' orbitals, made orthogonal by Löwdin's method, and our own script averages over energy, so counts and shares are approximate.", "A shell's centre is the mean energy of the middle 80% of its filled states, over all its element's atoms, and its marks are the means around their 10% and 90% points. Its count includes its share of the bonds, so a formally empty shell has one too.", "What a shell has below the lowest energy that is counted, as in the 2s bands of N, O and F, is left out, so its count can be short.", "Energies are from the valence-band top, and states are counted down to −12 eV, or −17 for Rb 4p. A shell may have gaps between its marks, so its centre is a mean and needn't be a level. Weight in a distant band can pull a mark far out, and the centre too.", "The shares of the highest filled and the lowest empty state are means over any states that are degenerate with them. Those within 0.3 eV can differ, since a flatter band nearby can outweigh that state.", "These states are calculated without spin–orbit coupling, which would split Hf 5d and Rb 4p.", "The remaining notes are on the crystal's structure and ground state.", "The gap of a halide in r²SCAN is typically 25 to 35% too narrow, by our tests."], "caution": "Some of these results are doubtful; see the notes after them.", "structure": {"cell": {"a": 5.827, "c": 11.611}, "sites": [["Rb", "2b", 0, 0, 0], ["Na", "2c", "1/3", "2/3", 0.25], ["Hf", "2d", "2/3", "1/3", 0.25], ["F", "12i", 0.0366, 0.3964, 0.6528]], "relaxed_in": "r²SCAN", "starting_structure": "a calculated one from the Alexandria database"}, "values": {"filled_shells": {"Rb 4p": {"electrons_per_atom": 6.0, "centre_eV": -5.87, "lower_mark_eV": -5.9, "upper_mark_eV": -5.7}, "Hf 5d": {"electrons_per_atom": 1.5, "centre_eV": -1.83, "lower_mark_eV": -2.2, "upper_mark_eV": -1.5}, "F 2p": {"electrons_per_atom": 5.6, "centre_eV": -0.84, "lower_mark_eV": -2.1, "upper_mark_eV": -0.1}}, "shares_within_0.3_eV_of_the_valence_band_top_percent": {"F 2p": 99, "the rest": 1}, "shares_within_0.3_eV_of_the_conduction_band_bottom_percent": {"Hf 5d": 2, "F 2p": 1, "the rest": 97}, "shares_of_the_highest_filled_state_percent": {"F 2p": 97, "the rest": 3}, "shares_of_the_lowest_empty_state_percent": {"Hf 5d": 1, "the rest": 99}}, "ground_state": {"method": "r²SCAN", "program": "our DFT code", "energy_above_hull_meV_per_atom": 28, "magnetic_order": "none"}, "notes_on_the_results": {"notes": ["The highest energy at which Rb 4p holds most of the states is −5.80 eV, and the next band begins 3.55 eV above that.", "The rest of the states lies in shells that aren't named, such as most elements' outer s, or in no orbital, as between the atoms. At the conduction-band bottom it is so large that the named shells are a poor description. Most metals' empty p shells aren't projected on, so their neighbours' counts and shares take in part of that weight."]}, "run_times": {"this_property": ["Our DFT code, r²SCAN single point with density of states (18 atoms, 75 k-points, 605-point k-mesh for the density of states): 33 s on 16 vCPUs (Intel Xeon)."]}}